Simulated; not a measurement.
{"material": "amorphous Si₀.₆Al₀.₄O₁.₅₄N₀.₁₇ on 4H-SiC", "family": "amorphous insulators on GaN and silicon carbide", "design": {"channel": "4H-SiC", "host": "Si", "guest": "Al", "share": 0.4, "nitrogen": 0.1}, "what": "one cell of amorphous Si₀.₆Al₀.₄O₁.₅₄N₀.₁₇", "formula": "Al18N8O69Si27", "method": "Quenched from the melt with the learned potential PET-MAD, which also gave the vibrations, and relaxed with its cell in r²SCAN (our DFT code). The gap with vibrations is from one snapshot, so its difference from the gap at rest is noisy. A gap is at Γ. It passes over one filled level for every 20 anions, and up to as many empty ones that are spread over fewer than ten atoms. The optical permittivity is from r²SCAN in VASP.", "check_against_measurements": {"summary": "Barriers for holes were compared with 18 photoemission values from three groups, mostly of simple oxides on GaN. A change of insulator within one group's values was 0.63 eV off, against 1.03 eV for predicting no change, but among the metal oxides alone it was hardly better than predicting no change. Barriers for electrons failed the same check (1.6 eV off, no better than no change), and oxynitrides, the interface's own dipole and the other properties are unchecked.", "properties": {"barrier for holes": {"bar": "missed, with an error in a change of 0.63 eV, where 0.5 was allowed and predicting no change gives 1.03", "least_change_taken_as_resolved": "0.65 eV"}}, "failed": {"barrier for electrons": "an error in a change of 1.63 eV, against a bar of 0.50 and 1.60 for predicting no change"}}, "known_limit": "Against 12 measured cases on GaN and SiC, ten of this method's conduction edges were within about 0.8 eV, as often high as low. MgO's was about 3 eV too low, and that of an oxide of Al and Ti 1.5 eV too high. So a change in the barrier for electrons between insulators was no better than predicting none.", "caveats": ["By our own rule, a cell is partly crystallised if its cations' strongest Bragg peak is over half a perfect crystal's. Glassy ones have 0.15 to 0.4 of it, and some lie between.", "The hybrid's gaps of these glasses can miss those of real films by about 2 eV either way. Silica's is 9.9 eV against a measured 8.9 (Afanas'ev and Stesmans, 2000), and MgO's barriers on GaN are 2.3 eV for holes and 0.1 for electrons, against a measured 1.2 and 2.8 (Supardan and colleagues, 2019)."], "quench_ps": 13.8, "partly_crystallised": false, "density_g_cm3": 2.395, "optical_permittivity_zz": 2.372, "gap_ev": {"r2scan": 4.709, "hse06": 5.698, "dielectric_dependent_pbe0": 8.061, "dielectric_dependent_pbe0_with_vibrations": 7.847}, "cations": {"Al": {"anions_around": 4.222, "median_bond_angstrom": 1.822}, "Si": {"anions_around": 4.037, "median_bond_angstrom": 1.625}}, "largest_force_left_ev_angstrom": 0.025, "structure_from_learned_potential": {"lattice_angstrom": [[12.031, 0.0, 0.0], [0.0, 12.031, 0.0], [0.0, 0.0, 12.031]], "sites_fractional": [["Al", 0.0051, 0.8765, 0.9773], ["O", 0.8329, 0.9924, 0.5977], ["O", 0.2897, 0.313, 0.8525], ["O", 0.7959, 0.826, 0.1887], ["Si", 0.5872, 0.9558, 0.9937], ["Al", 0.7104, 0.5134, 0.055], ["O", 0.1823, 0.6941, 0.7533], ["Si", 0.8853, 0.8853, 0.5204], ["Si", 0.0315, 0.0174, 0.2037], ["Si", 0.0983, 0.9764, 0.5841], ["Si", 0.6565, 0.8229, 0.1924], ["O", 0.0415, 0.0976, 0.3344], ["O", 0.2157, 0.0016, 0.5269], ["O", 0.922, 0.2885, 0.3359], ["O", 0.5818, 0.7283, 0.8234], ["Si", 0.5686, 0.3633, 0.9466], ["Si", 0.8079, 0.9371, 0.8657], ["O", 0.419, 0.0784, 0.5482], ["Al", 0.472, 0.1772, 0.0726], ["Si", 0.2585, 0.4488, 0.8169], ["N", 0.1233, 0.4964, 0.8309], ["Si", 0.0607, 0.7678, 0.1992], ["O", 0.9957, 0.7717, 0.0792], ["O", 0.1849, 0.7229, 0.1779], ["O", 0.9871, 0.6765, 0.2627], ["O", 0.0441, 0.0853, 0.6392], ["O", 0.8905, 0.0419, 0.2235], ["O", 0.1387, 0.3673, 0.0124], ["O", 0.5152, 0.4029, 0.83], ["N", 0.1595, 0.0822, 0.1742], ["O", 0.488, 0.2631, 0.4628], ["O", 0.0535, 0.5689, 0.6204], ["O", 0.5185, 0.2683, 0.1661], ["Si", 0.8566, 0.7339, 0.717], ["O", 0.484, 0.4525, 0.545], ["O", 0.1391, 0.3181, 0.2969], ["O", 0.7625, 0.638, 0.7192], ["O", 0.693, 0.9893, 0.9134], ["O", 0.8159, 0.8758, 0.4101], ["Al", 0.9128, 0.0841, 0.6937], ["Si", 0.8062, 0.3347, 0.6556], ["O", 0.6864, 0.5814, 0.922], ["O", 0.5057, 0.2383, 0.9395], ["Si", 0.0778, 0.6088, 0.7469], ["Si", 0.2213, 0.0754, 0.0511], ["Si", 0.0647, 0.4698, 0.9655], ["O", 0.464, 0.6674, 0.9962], ["Al", 0.4181, 0.2216, 0.8171], ["Al", 0.2394, 0.3427, 0.5961], ["Si", 0.6662, 0.5901, 0.3006], ["O", 0.8159, 0.3345, 0.7862], ["O", 0.6236, 0.1278, 0.5804], ["O", 0.7969, 0.844, 0.7687], ["O", 0.1139, 0.8804, 0.6756], ["Al", 0.904, 0.1491, 0.3297], ["O", 0.2995, 0.8787, 0.7947], ["O", 0.3148, 0.1817, 0.0494], ["Si", 0.8985, 0.5808, 0.229], ["Al", 0.26, 0.4174, 0.3207], ["O", 0.8351, 0.1995, 0.6226], ["O", 0.1018, 0.5685, 0.0532], ["O", 0.965, 0.6799, 0.7819], ["O", 0.483, 0.4436, 0.034], ["Al", 0.9792, 0.1114, 0.9537], ["Al", 0.479, 0.4246, 0.6933], ["O", 0.0321, 0.4573, 0.4302], ["Al", 0.8386, 0.3399, 0.9303], ["Si", 0.1954, 0.5903, 0.149], ["N", 0.4813, 0.8968, 0.9176], ["O", 0.9629, 0.4628, 0.2222], ["O", 0.317, 0.4368, 0.6927], ["O", 0.6289, 0.5619, 0.4268], ["Si", 0.6531, 0.6163, 0.7962], ["O", 0.8586, 0.8498, 0.9611], ["Si", 0.2915, 0.1114, 0.5173], ["O", 0.0558, 0.8911, 0.2472], ["Si", 0.1769, 0.827, 0.7792], ["Al", 0.8462, 0.7558, 0.0746], ["N", 0.4135, 0.4216, 0.3062], ["O", 0.292, 0.3911, 0.4681], ["O", 0.2645, 0.2047, 0.6098], ["O", 0.1019, 0.3601, 0.6142], ["O", 0.3175, 0.5588, 0.1036], ["Si", 0.5348, 0.7679, 0.9443], ["O", 0.8945, 0.4165, 0.5949], ["Al", 0.5193, 0.4071, 0.1957], ["Al", 0.7542, 0.1049, 0.5356], ["O", 0.9342, 0.4528, 0.9558], ["Al", 0.6277, 0.5009, 0.5545], ["N", 0.9083, 0.0328, 0.8383], ["Al", 0.7817, 0.9614, 0.299], ["O", 0.8021, 0.5886, 0.3185], ["O", 0.9108, 0.2281, 0.9844], ["O", 0.582, 0.547, 0.6961], ["O", 0.833, 0.6091, 0.1049], ["Si", 0.4023, 0.5509, 0.0028], ["O", 0.4731, 0.2591, 0.6825], ["O", 0.185, 0.5235, 0.263], ["Si", 0.0134, 0.3829, 0.3194], ["O", 0.2826, 0.9705, 0.9967], ["O", 0.7855, 0.0967, 0.3945], ["O", 0.5374, 0.0513, 0.0686], ["O", 0.2762, 0.1592, 0.3925], ["Si", 0.0191, 0.4502, 0.5649], ["O", 0.1364, 0.1359, 0.9535], ["O", 0.3383, 0.5284, 0.888], ["O", 0.6214, 0.7153, 0.2645], ["Al", 0.1674, 0.1663, 0.3021], ["O", 0.6439, 0.941, 0.2541], ["O", 0.378, 0.0848, 0.8343], ["Al", 0.2143, 0.2606, 0.966], ["O", 0.0119, 0.9222, 0.4955], ["O", 0.8852, 0.7709, 0.5917], ["O", 0.6908, 0.377, 0.5998], ["Si", 0.5042, 0.18, 0.5686], ["O", 0.0051, 0.0, 0.0559], ["Si", 0.3614, 0.9601, 0.882], ["Si", 0.4306, 0.3824, 0.4383], ["N", 0.6209, 0.8231, 0.0513], ["O", 0.1082, 0.8503, 0.8896], ["N", 0.6984, 0.3735, 0.9898], ["N", 0.6352, 0.5055, 0.1921]]}, "structure_after_r2scan": {"lattice_angstrom": [[11.933, 0.228, -0.343], [0.228, 12.097, -0.105], [-0.343, -0.105, 11.827]], "sites_fractional": [["Al", 0.0051, 0.8684, 0.9878], ["O", 0.8464, 0.9965, 0.592], ["O", 0.2837, 0.3122, 0.8534], ["O", 0.7977, 0.8328, 0.1935], ["Si", 0.595, 0.9534, 0.9838], ["Al", 0.7075, 0.5172, 0.0532], ["O", 0.18, 0.6882, 0.754], ["Si", 0.8982, 0.8872, 0.517], ["Si", 0.0328, 0.0187, 0.2066], ["Si", 0.1047, 0.9727, 0.6051], ["Si", 0.6581, 0.8254, 0.1944], ["O", 0.0336, 0.1029, 0.3339], ["O", 0.2325, 0.9896, 0.574], ["O", 0.9115, 0.2943, 0.3149], ["O", 0.5771, 0.7269, 0.8126], ["Si", 0.5625, 0.3632, 0.9453], ["Si", 0.8086, 0.9429, 0.8544], ["O", 0.4291, 0.0757, 0.5656], ["Al", 0.4803, 0.1789, 0.0629], ["Si", 0.2557, 0.4464, 0.8161], ["N", 0.1173, 0.4908, 0.8261], ["Si", 0.0507, 0.7686, 0.211], ["O", 0.9803, 0.7697, 0.0884], ["O", 0.1769, 0.7252, 0.1894], ["O", 0.984, 0.6798, 0.2776], ["O", 0.0537, 0.0892, 0.6493], ["O", 0.8854, 0.0452, 0.2108], ["O", 0.1429, 0.3714, 0.0174], ["O", 0.513, 0.4228, 0.8329], ["N", 0.1652, 0.0791, 0.1866], ["O", 0.4891, 0.2492, 0.4594], ["O", 0.0568, 0.5639, 0.6136], ["O", 0.5359, 0.2683, 0.1579], ["Si", 0.8542, 0.7365, 0.706], ["O", 0.4829, 0.4447, 0.5395], ["O", 0.1334, 0.3164, 0.2947], ["O", 0.7582, 0.6456, 0.7068], ["O", 0.6883, 0.9888, 0.897], ["O", 0.8267, 0.8859, 0.4023], ["Al", 0.9197, 0.0895, 0.694], ["Si", 0.8106, 0.3345, 0.6505], ["O", 0.6968, 0.5863, 0.9161], ["O", 0.4962, 0.2424, 0.9263], ["Si", 0.0755, 0.6053, 0.7438], ["Si", 0.226, 0.0779, 0.0629], ["Si", 0.0636, 0.4714, 0.9628], ["O", 0.4747, 0.6635, 0.9913], ["Al", 0.3964, 0.2118, 0.7955], ["Al", 0.2437, 0.3347, 0.5936], ["Si", 0.664, 0.5929, 0.2996], ["O", 0.8142, 0.3309, 0.7836], ["O", 0.6366, 0.122, 0.5824], ["O", 0.7968, 0.85, 0.7547], ["O", 0.0947, 0.8828, 0.7024], ["Al", 0.8934, 0.1565, 0.314], ["O", 0.2924, 0.8708, 0.8045], ["O", 0.319, 0.1819, 0.0586], ["Si", 0.8937, 0.5899, 0.2326], ["Al", 0.2563, 0.4111, 0.3131], ["O", 0.8451, 0.2025, 0.613], ["O", 0.1033, 0.5763, 0.0438], ["O", 0.9627, 0.6783, 0.7773], ["O", 0.4743, 0.4411, 0.0366], ["Al", 0.9796, 0.112, 0.9577], ["Al", 0.4812, 0.4242, 0.6915], ["O", 0.0197, 0.4566, 0.4239], ["Al", 0.8366, 0.3422, 0.9316], ["Si", 0.1963, 0.5974, 0.1473], ["N", 0.4812, 0.8918, 0.9203], ["O", 0.9584, 0.471, 0.2123], ["O", 0.3153, 0.4329, 0.6918], ["O", 0.6222, 0.5654, 0.4233], ["Si", 0.6565, 0.6175, 0.7876], ["O", 0.858, 0.8571, 0.9549], ["Si", 0.2953, 0.1019, 0.5526], ["O", 0.0523, 0.894, 0.2561], ["Si", 0.1715, 0.8165, 0.7959], ["Al", 0.8234, 0.7653, 0.065], ["N", 0.4103, 0.4087, 0.2993], ["O", 0.293, 0.3759, 0.4633], ["O", 0.2833, 0.2034, 0.6491], ["O", 0.1039, 0.3484, 0.5992], ["O", 0.3232, 0.5815, 0.1075], ["Si", 0.5393, 0.7627, 0.9383], ["O", 0.8972, 0.4189, 0.6013], ["Al", 0.5206, 0.4057, 0.1925], ["Al", 0.7624, 0.107, 0.5258], ["O", 0.9324, 0.4536, 0.9533], ["Al", 0.6245, 0.4976, 0.5476], ["N", 0.906, 0.0379, 0.8367], ["Al", 0.7832, 0.9669, 0.2883], ["O", 0.8015, 0.591, 0.3247], ["O", 0.9123, 0.2306, 0.9914], ["O", 0.5862, 0.5418, 0.689], ["O", 0.8215, 0.6194, 0.1081], ["Si", 0.4015, 0.5567, 0.0049], ["O", 0.486, 0.2606, 0.6844], ["O", 0.1854, 0.5208, 0.254], ["Si", 0.0048, 0.3841, 0.3086], ["O", 0.2876, 0.973, 0.0053], ["O", 0.7819, 0.1043, 0.3821], ["O", 0.5511, 0.0533, 0.0584], ["O", 0.2524, 0.1538, 0.4331], ["Si", 0.0179, 0.4461, 0.56], ["O", 0.136, 0.1387, 0.9616], ["O", 0.3276, 0.5328, 0.8906], ["O", 0.6215, 0.7205, 0.2619], ["Al", 0.1619, 0.1659, 0.3159], ["O", 0.6384, 0.9449, 0.2516], ["O", 0.3698, 0.0786, 0.8355], ["Al", 0.2156, 0.261, 0.9696], ["O", 0.0277, 0.9187, 0.5022], ["O", 0.8898, 0.7714, 0.5826], ["O", 0.6944, 0.3724, 0.5833], ["Si", 0.5152, 0.1766, 0.5726], ["O", 0.0117, 0.9985, 0.0573], ["Si", 0.3572, 0.9575, 0.8876], ["Si", 0.4306, 0.3693, 0.4329], ["N", 0.6423, 0.8167, 0.0416], ["O", 0.1144, 0.8285, 0.9137], ["N", 0.6961, 0.3764, 0.9891], ["N", 0.6311, 0.5083, 0.1891]]}, "run_times": ["r²SCAN and HSE06 on the channel's crystal in our DFT code (8 atoms): 8 s on 16 vCPUs (Intel Xeon).", "melt, quench and vibrations of the glass with PET-MAD, 6 runs (122 atoms): 3,260 to 3,949 s each on 4 vCPUs (AMD EPYC).", "r²SCAN relaxation of the glass in our DFT code, 6 runs (122 atoms): 110 to 464 s each on 16 vCPUs (AMD EPYC, Intel Xeon).", "levels of the glass in our DFT code, once with HSE06 and twice with dielectric-dependent PBE0, 6 runs (122 atoms): 209 to 330 s each on 16 vCPUs (AMD EPYC, Intel Xeon).", "melt and quench of the insulator on the channel with PET-MAD, 10 runs (288 atoms): 616 to 1,134 s each on 16 vCPUs (Intel Xeon).", "r²SCAN relaxation of the stack in our DFT code, 10 runs (384 atoms): 142 to 555 s each on 16 vCPUs (AMD EPYC, Intel Xeon)."]}